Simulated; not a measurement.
{"formula": "K3BSe3", "space_group": "C2/c", "property": "electric field gradients and quadrupole couplings", "method": {"name": "r²SCAN+rVV10", "program": "dft", "known_error": "In our tests on 74 crystals, 83 quadrupole couplings of various elements lay typically 10% from the measured ones, and within 25% four times in five, though small ones can be far off."}, "notes": ["The gradients are for atoms at rest. Vzz is the tensor's principal value of largest size. A coupling is the size of eQVzz/h, for the isotope's tabulated quadrupole moment Q (Stone, IAEA, INDC(NDS)-0833, 2021). A site's number counts its element's sites in the structure's order.", "The remaining notes are on the crystal's structure and ground state.", "The gap in r²SCAN+rVV10 is typically 20 to 30% too narrow, by our tests."], "caution": "Some of these results are doubtful; see the notes after them.", "values": {"sites": {"K1": {"Vzz_1e21_V_per_m2": -2.99, "asymmetry": 0.63, "isotope": "39K", "quadrupole_coupling_size_MHz": 4.36, "highest_NQR_line_MHz": 2.32}, "K2": {"Vzz_1e21_V_per_m2": -1.87, "asymmetry": 0.22, "isotope": "39K", "quadrupole_coupling_size_MHz": 2.72, "highest_NQR_line_MHz": 1.37}, "B": {"Vzz_1e21_V_per_m2": 2.19, "asymmetry": 0.08, "Vzz_axis": "at 89° to its shortest bond (to Se)", "isotope": "11B", "quadrupole_coupling_size_MHz": 2.15, "highest_NQR_line_MHz": 1.07}, "Se1": {"Vzz_1e21_V_per_m2": 25.0, "asymmetry": 0.8}, "Se2": {"Vzz_1e21_V_per_m2": 24.4, "asymmetry": 0.85}}}, "structure": {"cell": {"a": 13.111, "b": 7.369, "c": 9.595, "beta": 115.82}, "sites": [["K", "4c", 0.25, 0.25, 0], ["K", "8f", 0.0991, 0.21, 0.5014], ["B", "4e", 0, 0.5779, 0.25], ["Se", "4e", 0, 0.8491, 0.25], ["Se", "8f", 0.1273, 0.4454, 0.2381]], "relaxed_in": "r²SCAN+rVV10", "starting_structure": "a calculated one from the Open Quantum Materials Database"}, "ground_state": {"method": "r²SCAN+rVV10", "program": "dft", "energy_above_hull_meV_per_atom": 12, "magnetic_order": "none"}, "notes_on_the_results": {"notes": ["By Löwdin's projections, B's p orbital along the axis of Vzz holds 0.64 electrons, and the two across it 0.84 each on average. These counts move charge from anions to cations, so they compare only between sites with like neighbours, and to about 0.03 electron. In our tests an imbalance of under 0.2 electron followed the gradient poorly.", "Where the asymmetry is near 1, Vzz's sign and axis say little.", "The remaining notes are on the crystal's structure and ground state.", "The crystal lies 12 meV per atom above another structure of this formula, one built by analogy with a form of K₃BS₃, in space group P2_1/c."]}, "run_times": {"this_property": ["r²SCAN+rVV10 single point with electric field gradients (14 atoms, 100 k-points): 12 s on 16 vCPUs (Intel Xeon).", "r²SCAN+rVV10 single point (14 atoms, 100 k-points): 11 s on 16 vCPUs (AMD EPYC).", "Together these used 6.1 vCPU-minutes."]}}